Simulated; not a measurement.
{"formula": "BaZn2(BO3)2", "space_group": "P2_12_12_1", "property": "surface energy and band edges", "of": {"face": "(0 1 0)", "termination": "O, with O at 0.20 Å and BO at 0.48 Å beneath it as cut"}, "method": {"name": "r²SCAN on a slab", "program": "dft"}, "notes": ["The cut breaks 10.0 Ba–O (2.74 to 2.82 Å) and 3.3 Zn–O (1.94 Å) bonds per nm², besides 3.3 Ba–O (3.36 Å) contacts, for the two new faces together.", "The slab is bare and stoichiometric. A learned potential (PET-OMat) chose its cut and starting positions, from which r²SCAN relaxed it.", "The remaining notes are on the crystal's structure and ground state.", "The gap in r²SCAN is typically 20 to 30% too narrow, by our tests."], "caution": "Some of these results are doubtful; see the notes after them.", "values": {"surface_energy_J_per_m2": null, "ionisation_energy_eV": null, "electron_affinity_eV": null}, "structure": {"cell": {"a": 4.922, "b": 9.307, "c": 12.131}, "sites": [["Ba", "4a", 0.0306, 0.1047, 0.271], ["Zn", "4a", 0.0473, 0.1302, 0.6052], ["Zn", "4a", 0.0497, 0.3417, 0.0314], ["B", "4a", 0.0303, 0.166, 0.8337], ["B", "4a", 0.0598, 0.4105, 0.5067], ["O", "4a", 0.0372, 0.8342, 0.9054], ["O", "4a", 0.0867, 0.9386, 0.0861], ["O", "4a", 0.0997, 0.5932, 0.748], ["O", "4a", 0.1219, 0.7495, 0.5926], ["O", "4a", 0.1692, 0.5394, 0.0128], ["O", "4a", 0.1922, 0.8335, 0.3425]], "relaxed_in": "r²SCAN", "starting_structure": "a measured one from the Crystallography Open Database", "slab": {"atoms": 88, "thickness_A": 18.6, "surface_cell": {"a": 4.92, "b": 12.13, "gamma": 90.0}}}, "ground_state": {"method": "r²SCAN", "program": "dft", "energy_above_hull_meV_per_atom": 5, "magnetic_order": "none"}, "notes_on_the_results": {"notes": ["More than 3.5 Å below the face, neighbouring atoms move 0.5 Å against each other as the slab relaxes, so it may no longer be a piece of this crystal. So its figures are unreliable, and none is given as a value."], "on_the_method": {"known_error": "None applies, since it gives no value."}}, "run_times": {"this_property": ["The learned potential PET-OMat, first guess at the structure, which DFT may not use (44 atoms): 14 s on 4 vCPUs (AMD EPYC).", "The learned potential PET-OMat, screening and relaxations of candidate slabs, 4 runs: from 4.0 min (at most 128 atoms, 1 face) to 34 min (at most 200 atoms, 12 faces) on 16 vCPUs (AMD EPYC), summing to 50 min.", "r²SCAN relaxation in a fixed cell, 5 runs (8 k-points, cell with vacuum): from 48 s (44 atoms, 8 steps) to 3.1 min (132 atoms, 8 steps) on 16 vCPUs (Intel Xeon), summing to 9.1 min.", "r²SCAN single point, 10 runs: from 15 s (88 atoms, 3 k-points, cell with vacuum) to 12 min (132 atoms, 44 k-points, cell with vacuum) on 16 vCPUs, summing to 24 min.", "r²SCAN single point, 3 runs (44 atoms): from 39 s to 72 s (both of those: 30 k-points) on 4 vCPUs (Intel Xeon), summing to 3.0 min.", "r²SCAN single point with band energies, 2 runs (bands at 18 k-points, cell with vacuum): 2.4 min (88 atoms, 15 k-points) and 5.9 min (132 atoms, 10 k-points) on 16 vCPUs (Intel Xeon).", "r²SCAN single point with band energies, 2 runs (44 atoms, bands at 1 k-point): 33 s (8 k-points) and 34 s (20 k-points) on 4 vCPUs (Intel Xeon).", "HSE06 single point with band energies (44 atoms, 8 k-points, bands at 1 k-point): 56 s on 16 vCPUs (Intel Xeon).", "HSE06 single point, 2 runs (cell with vacuum): 83 s (44 atoms, 6 k-points) and 1.8 min (88 atoms, 3 k-points) on 16 vCPUs (Intel Xeon).", "Together these used 26 vCPU-hours.", "These runs were for 4 cuts of its faces together."]}}